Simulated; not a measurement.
{"formula": "Zn3In2S6", "space_group": "P3m1", "property": "cell", "units": {"volume": "Å³ per atom", "a": "Å", "c": "Å"}, "notes": ["A calculated cell leaves out zero-point and thermal expansion, unless its method names them.", "The starting structure is a calculated one from the Materials Project, with 11 atoms in the primitive cell.", "A method without structure_from relaxed the crystal itself. Its time sums all of its runs on this crystal, with any search of magnetic orders. A method with structure_from starts from that ground state, whose runs its time leaves out, and so does one with relaxed_again_from, which then relaxes the crystal by its own method. Runs on elements and free atoms, which many crystals share, are mostly left out too. Machines differ, so like runs' times can differ severalfold. K-points are counted before symmetry."], "calculated": {"the local density approximation": [{"method": "LDA", "program": "our DFT code", "values": {"volume": 20.42, "a": 3.805, "c": 17.922}, "vCPU_hours": 0.21, "longest_run": "Our DFT code, LDA relaxation (11 atoms, 225 k-points, 7 steps): 31 s on 4 vCPUs (Intel Xeon)"}], "GGAs": [{"method": "AM05", "program": "VASP 6.6.1", "values": {"volume": 21.31, "a": 3.859, "c": 18.177}}, {"method": "BLYP", "program": "our DFT code", "values": {"volume": 23.78, "a": 3.987, "c": 19.001}, "vCPU_hours": 0.66, "longest_run": "Our DFT code, BLYP single point with band energies (11 atoms, 200 k-points, bands at 339 k-points): 59 s on 16 vCPUs (Intel Xeon)"}, {"method": "PBE", "program": "VASP 6.6.1", "values": {"volume": 22.28, "a": 3.914, "c": 18.476}}, {"method": "PBE", "program": "our DFT code", "values": {"volume": 22.25, "a": 3.912, "c": 18.464}, "vCPU_hours": 0.3, "longest_run": "Our DFT code, PBE relaxation (11 atoms, 200 k-points, 7 steps): 40 s on 4 vCPUs (Intel Xeon)"}, {"method": "PBEsol", "program": "our DFT code", "values": {"volume": 21.1, "a": 3.848, "c": 18.1}, "vCPU_hours": 0.21, "longest_run": "Our DFT code, PBEsol relaxation (11 atoms, 200 k-points, 7 steps): 36 s on 4 vCPUs (Intel Xeon)"}, {"method": "PBEsol", "program": "VASP 6.6.1", "values": {"volume": 21.11, "a": 3.848, "c": 18.105}}, {"method": "revPBE", "program": "our DFT code", "values": {"volume": 22.96, "a": 3.947, "c": 18.717}, "vCPU_hours": 0.36, "longest_run": "Our DFT code, revPBE relaxation (11 atoms, 200 k-points, 10 steps): 51 s on 4 vCPUs (Intel Xeon)"}, {"method": "RPBE", "program": "our DFT code", "values": {"volume": 23.25, "a": 3.96, "c": 18.831}, "vCPU_hours": 0.38, "longest_run": "Our DFT code, RPBE relaxation (11 atoms, 200 k-points, 9 steps): 46 s on 4 vCPUs (Intel Xeon)"}], "GGAs with dispersion forces": [{"method": "BEEF-vdW", "program": "VASP 6.6.1", "values": {"volume": 22.61, "a": 3.929, "c": 18.6}}, {"method": "optB86b-vdW", "program": "VASP 6.6.1", "values": {"volume": 21.62, "a": 3.875, "c": 18.292}}, {"method": "optB88-vdW", "program": "VASP 6.6.1", "values": {"volume": 22.03, "a": 3.898, "c": 18.413}}, {"method": "PBE+D3", "program": "our DFT code", "values": {"volume": 21.33, "a": 3.863, "c": 18.154}, "vCPU_hours": 0.22, "longest_run": "Our DFT code, PBE+D3 relaxation (11 atoms, 200 k-points, 7 steps): 43 s on 4 vCPUs (Intel Xeon)"}, {"method": "rev-vdW-DF2", "program": "VASP 6.6.1", "values": {"volume": 21.71, "a": 3.88, "c": 18.319}}, {"method": "revPBE+D3", "program": "our DFT code", "values": {"volume": 21.03, "a": 3.845, "c": 18.067}, "vCPU_hours": 0.22, "longest_run": "Our DFT code, revPBE+D3 relaxation (11 atoms, 200 k-points, 7 steps): 35 s on 4 vCPUs (Intel Xeon)"}, {"method": "rVV10", "program": "VASP 6.6.1", "values": {"volume": 22.37, "a": 3.92, "c": 18.491}}, {"method": "vdW-DF-cx", "program": "VASP 6.6.1", "values": {"volume": 21.3, "a": 3.856, "c": 18.194}}, {"method": "vdW-DF2", "program": "VASP 6.6.1", "values": {"volume": 24.01, "a": 4.007, "c": 18.994}}, {"method": "vdW-DF3-opt2", "program": "VASP 6.6.1", "values": {"volume": 21.58, "a": 3.872, "c": 18.278}}], "meta-GGAs": [{"method": "LAK", "program": "VASP 6.6.1", "values": {"volume": 22.42, "a": 3.93, "c": 18.433}}, {"method": "MS2", "program": "VASP 6.6.1", "values": {"volume": 21.44, "a": 3.863, "c": 18.243}}, {"method": "revTPSS", "program": "VASP 6.6.1", "values": {"volume": 21.67, "a": 3.883, "c": 18.249}}, {"method": "r²SCAN", "program": "our DFT code", "values": {"volume": 21.59, "a": 3.876, "c": 18.251}, "vCPU_hours": 0.33, "longest_run": "Our DFT code, r²SCAN relaxation (11 atoms, 98 k-points, 7 steps): 28 s on 4 vCPUs (Intel Xeon)"}, {"method": "r²SCAN", "program": "VASP 6.6.1", "values": {"volume": 21.58, "a": 3.876, "c": 18.242}}, {"method": "r²SCAN", "program": "ABINIT 10.8.3", "values": {"volume": 21.6, "a": 3.877, "c": 18.25}}, {"method": "r²SCAN+D3", "program": "our DFT code", "values": {"volume": 21.23, "a": 3.856, "c": 18.131}, "vCPU_hours": 0.3, "longest_run": "Our DFT code, r²SCAN+D3 relaxation (11 atoms, 98 k-points, 7 steps): 29 s on 4 vCPUs (Intel Xeon)"}, {"method": "r²SCAN+D4", "program": "our DFT code", "values": {"volume": 21.32, "a": 3.862, "c": 18.16}, "vCPU_hours": 0.25, "longest_run": "Our DFT code, r²SCAN+D4 relaxation (11 atoms, 98 k-points, 7 steps): 28 s on 4 vCPUs (Intel Xeon)"}, {"method": "r²SCAN+rVV10", "program": "our DFT code", "values": {"volume": 21.29, "a": 3.859, "c": 18.157}, "vCPU_hours": 0.34, "longest_run": "Our DFT code, r²SCAN+rVV10 relaxation (11 atoms, 144 k-points, 8 steps): 22 s on 16 vCPUs (Intel Xeon)"}, {"method": "SCAN", "program": "VASP 6.6.1", "values": {"volume": 21.4, "a": 3.864, "c": 18.211}}], "hybrid functionals": [{"method": "B3LYP", "program": "our DFT code", "values": {"volume": 22.88, "a": 3.948, "c": 18.646}, "vCPU_hours": 1.6, "longest_run": "Our DFT code, B3LYP relaxation (11 atoms, 72 k-points, 9 steps): 1.9 min on 16 vCPUs (AMD EPYC)"}, {"method": "HSE06", "program": "our DFT code", "values": {"volume": 21.77, "a": 3.896, "c": 18.216}, "vCPU_hours": 0.84, "longest_run": "Our DFT code, HSE06 single point (11 atoms, 98 k-points): 68 s on 16 vCPUs (Intel Xeon)"}, {"method": "HSE06", "program": "VASP 6.6.1", "values": {"volume": 21.76, "a": 3.897, "c": 18.2}}, {"method": "HSE06+D3", "program": "our DFT code", "values": {"volume": 20.87, "a": 3.847, "c": 17.911}, "vCPU_hours": 0.96, "longest_run": "Our DFT code, HSE06+D3 relaxation (11 atoms, 36 k-points, 7 steps): 1.8 min on 16 vCPUs (Intel Xeon)"}, {"method": "HSEsol", "program": "our DFT code", "values": {"volume": 21.03, "a": 3.853, "c": 17.993}, "vCPU_hours": 1.7, "longest_run": "Our DFT code, HSEsol relaxation (11 atoms, 36 k-points, 10 steps): 3.6 min on 16 vCPUs (AMD EPYC)"}, {"method": "PBE0", "program": "our DFT code", "values": {"volume": 21.72, "a": 3.893, "c": 18.203}, "vCPU_hours": 0.68, "longest_run": "Our DFT code, PBE0 relaxation (11 atoms, 36 k-points, 7 steps): 44 s on 16 vCPUs (AMD EPYC)"}, {"method": "r²SCAN0", "program": "our DFT code", "values": {"volume": 21.44, "a": 3.876, "c": 18.124}, "vCPU_hours": 0.89, "longest_run": "Our DFT code, r²SCAN0 relaxation (11 atoms, 36 k-points, 8 steps): 78 s on 16 vCPUs (AMD EPYC)"}, {"method": "r²SCANh", "program": "our DFT code", "values": {"volume": 21.53, "a": 3.876, "c": 18.196}, "vCPU_hours": 0.74, "longest_run": "Our DFT code, r²SCANh single point with band energies (11 atoms, 98 k-points, bands at 4 k-points): 33 s on 16 vCPUs (AMD EPYC)"}]}, "without_a_value": [{"methods": ["r²SCAN-L in VASP"], "why": "Our set-up doesn't run it."}, {"methods": ["OFR2 in VASP"], "why": "Our set-up doesn't run it."}]}